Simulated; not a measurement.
{"fragment": "SiH4", "formula": "SiH4", "covered_by": "Si*, 18 in the cell, or 16.1 a nm²", "face": "CoSi₂(111)", "about": "Part of a network of reactions for the thermal atomic layer deposition of CoSi2 on itself. The slab was cut from the crystal at rev-vdW-DF2's lattice (a = 5.349 Å), and is 10.7 Å thick, with its lowest 50% of atoms held and Si outermost. In rev-vdW-DF2 it had the lowest surface energy of 18 endings of 9 low-index faces that aren't polar, each in its smallest cell, at chemical potentials midway between those of the film's equilibria with its two neighbouring solids. In rev-vdW-DF2's tests of this slab with Cl, CO and an adatom, a finer k-mesh than the energies' moved an energy of adsorption by up to 0.02 eV (1.6%), a wider cell (where the site was the same) by 0.01 eV (1.2%), and more held layers by 0.09 eV (7.5%), where the percentages are of those energies' mean size.", "method": "Plane-wave PAW DFT in our DFT code. rev-vdW-DF2 made the structures and vibrations, from starts that learned potentials proposed, and r²SCAN+rVV10, optB88-vdW and RPBE are single points on those structures. optB88-vdW is close kin to rev-vdW-DF2, so their agreement shows little. RPBE has no dispersion, so it binds large fragments too weakly, to the slab and to each other. A star marks what is adsorbed. Energies are electronic, with no zero-point energy unless they say so. PET-MAD ran with D3 dispersion. The slab is Co36Si72, with its lowest 54 atoms held, in a cell of 1.12 nm² by 30 Å, with a dipole correction. Its k-mesh is 2×2 shifted for structures and 3×3 shifted for energies, which are extrapolated from a Gaussian smearing of 0.2 eV. Each energy had a search for lower electronic states. rev-vdW-DF2's also tested for a magnet, and the other methods have spin only where it found one. In a bond or a structure the slab's atoms are marked (s) and the layer's (l), and z is from the slab's highest atom under the layer alone. Atoms count as bonded within 1.22 times the sum of their covalent radii plus 0.1 Å, and hollows of different stacking aren't told apart. Wavenumbers are with the slab held still, so by the reduced mass the stretch of a bond to one of its atoms is too low, by up to about half where that atom is much the lighter. The layer is held still too, so the stretch of a heavy atom's bond to one of its light atoms can be several times too low. The layer serves as the surface. Its atoms stay near their places in the lowest arrangement found in which all touch the slab, and none of the slab's moves by over about 1.8 Å. Each energy is taken against that layer alone. Whatever the equation names is added to the whole layer. Whether such a layer would form, or last at a process's temperature, isn't tested here.", "the_layer_alone_in_rev-vdW-DF2": {"copies_by_their_bonds": {"Si to 1 Si": 9, "Si to 1 Co and 3 Si": 9}, "contacts_of_bonding_length_between_copies": {"Si–Si": 27}}, "known_errors": ["Against 9 binding energies of H, O and small molecules on Ru, Rh and Ir, derived from measurements, the mean absolute error was 0.33 eV (29% of the mean size) in rev-vdW-DF2, 0.49 (43%) in r²SCAN+rVV10, 0.33 (29%) in optB88-vdW and 0.29 (25%) in RPBE. In rev-vdW-DF2, all of them were too strong. RPBE's error is mostly that of NH₃ and two alkanes, which it binds too weakly or not at all. In rev-vdW-DF2, 7 differences between them of over 0.2 eV (0.61 on average) were 25% off, and 100% had the right sign. So rev-vdW-DF2 missed our pass mark (0.2 eV and 25%, with differences under 50% off and 85% right in sign). Trends between faces are barely tested. No measured case had a halogen, a precursor or a large ligand, or was on Mo or a compound.", "That check is of clean faces. Among spectators only two values were checked, water's binding among O on Ru and CO's barrier to burning among O on Rh (with 0.44 of a layer, against the measured 0.5), and the mean absolute error was 0.18 eV (20% of the mean size) in rev-vdW-DF2, 0.33 (37%) in r²SCAN+rVV10, 0.18 (21%) in optB88-vdW and 0.27 (30%) in RPBE. These are too few for a pass.", "A lower arrangement may exist. A fragment that is no step's reactant has seldom had such a start.", "Of 161 random states and tops on covered faces, a search twice as long from another seed found one lower by over 0.1 eV for 29 (18%), by 1.12 eV at most, and only a higher one for 25. It found one for 1 of the 2 that had none.", "In 14 random cases with no spin in the narrower cells, VASP's r²SCAN+rVV10 gave the saddles' heights over their two ends within 0.008 eV of this program's on average (1.0% of their mean size), and 0.04 eV at worst."], "search": "The learned potential PET-MAD relaxed 32 starts, and then 16 changes to the lowest. The starts brought the free molecule down onto the layer, so a lower form may lie behind a barrier. Another learned potential relaxed the lowest again, with more starts. DFT relaxed 5 of the proposed structures.", "reaction": "SiH4(g) → SiH4*", "its_energy_eV": {"covered": {"rev-vdW-DF2": -0.19, "r²SCAN+rVV10": -0.2, "optB88-vdW": -0.24, "RPBE": 0.11, "range": "0.35 eV, 189% of their mean size (0.05 eV without RPBE)", "signs": "differ, but only by RPBE's"}, "clean": {"rev-vdW-DF2": -0.21, "r²SCAN+rVV10": -0.21, "optB88-vdW": -0.26, "RPBE": 0.09}}, "rise_from_the_clean_face_eV": {"rev-vdW-DF2": 0.02, "r²SCAN+rVV10": 0.01, "optB88-vdW": 0.02, "RPBE": 0.01, "range": "0.01 eV, of values near zero (0.01 eV without RPBE)", "signs": "too near zero to tell"}, "in_rev-vdW-DF2": {"bonded": "no bond to the slab", "bonded_on_the_clean_face": "no bond to the slab", "bonds_to_the_slab_Å": "none, and the nearest contact is 3.31 Å", "own_bonds_Å": {"Si1–H2": 1.49, "Si1–H3": 1.49, "Si1–H4": 1.49, "Si1–H5": 1.49}, "bader_charge_e": -0.03, "bader_charges_e": {"Si1": 2.61, "H2": -0.65, "H3": -0.66, "H4": -0.66, "H5": -0.66}, "work_function_eV": {"the_layer_alone": 5.13, "with_it": 5.08}, "wavenumbers_cm-1": "25 30 57 75 126 156 861 872 876 935 937 2145 2153 2165 2172", "structure_Å": "Si1 0.00 0.00 6.02; H2 -0.31 -0.61 7.34; H3 -1.27 0.35 5.32; H4 0.76 -0.98 5.18; H5 0.82 1.23 6.21"}, "run_times": ["a search for a fragment's layers with the learned potential PET-MAD (134 atoms): 4,875 s on 16 vCPUs (AMD EPYC).", "anneals by molecular dynamics, and relaxations with a learned potential, and not DFT (126 atoms): 145 s on one shared H100.", "relaxations with a learned potential, and not DFT, 2 runs (126 to 131 atoms): 2 to 7 s each on one shared H100.", "rev-vdW-DF2 relaxation of a slab in our DFT code, 7 runs (126 to 131 atoms): 55 to 273 s each on 16 vCPUs (AMD EPYC, Intel Xeon).", "rev-vdW-DF2 single point on a slab in our DFT code, with a search for lower electronic states, 4 runs (126 to 131 atoms): 33 to 470 s each on 16 vCPUs (AMD EPYC).", "a search for a fragment's poses with the learned potential PET-MAD (131 atoms): 323 s on 16 vCPUs (Intel Xeon).", "r²SCAN+rVV10 single point on a slab in our DFT code, with a search for lower electronic states, 2 runs (126 to 131 atoms): 220 to 483 s each on 16 vCPUs (AMD EPYC, Intel Xeon).", "optB88-vdW single point on a slab in our DFT code, with a search for lower electronic states, 2 runs (126 to 131 atoms): 61 to 64 s each on 16 vCPUs (AMD EPYC).", "RPBE single point on a slab in our DFT code, with a search for lower electronic states, 2 runs (126 to 131 atoms): 48 to 60 s each on 16 vCPUs (AMD EPYC).", "rev-vdW-DF2 force constants of an adsorbate by finite differences in our DFT code (131 atoms): 621 s on 16 vCPUs (AMD EPYC)."]}